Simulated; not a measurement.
{"formula": "EuWO4", "space_group": "I4_1/a", "property": "relaxed structure and ground state", "method": {"name": "PBEsol", "program": "dft", "in_general": "The crystal is relaxed with density functional theory in a plane-wave PAW code, using PBEsol, a GGA functional, with spin. DFT starts from a learned potential's guess (PET-MAD or PET-OMat) where that lies near the starting structure, and from the starting structure too where the guess goes far. A few collinear magnetic orders are tried wherever a moment survives, and the relaxation keeps the starting symmetry unless such an order lowers it. All this is at 0 K, for perfectly ordered crystals, without zero-point energy, spin–orbit coupling, a Hubbard U or long-range dispersion forces.", "caveats": ["PBEsol puts Eu's filled 4f levels too high, which narrows the gap of a compound of divalent Eu or closes it, and its volume can be 10% too small."]}, "notes": ["PBEsol puts Eu's filled 4f levels too high, which narrows the gap of a compound of divalent Eu or closes it, and its volume can be 10% too small."], "caution": "Some of these results are doubtful; see the notes after them.", "values": {"volume_Å3_per_atom": 13.67, "density_g_per_cm3": 8.09, "formation_energy_eV_per_atom": -2.692, "band_gap_eV": 0.14, "least_direct_gap_eV": 0.15, "magnetic_order": "ferromagnetic", "net_spin_moment_μB_per_formula_unit": 7.0, "largest_atomic_spin_moment_μB": 6.54}, "structure": {"origin_choice": 2, "cell": {"a": 5.33, "c": 11.549}, "sites": [["Eu", "4a", 0, 0.25, 0.125], ["W", "4b", 0, 0.25, 0.625], ["O", "16f", 0.1527, 0.01, 0.7098]], "relaxed_in": "PBEsol", "starting_structure": "a calculated one from the Open Quantum Materials Database", "before_relaxation": {"space_group": "I4_1/a", "origin_choice": 2, "cell": {"a": 5.283, "c": 11.446}, "sites": [["Eu", "4a", 0, 0.25, 0.125], ["W", "4b", 0, 0.25, 0.625], ["O", "16f", 0.154, 0.0097, 0.7117]]}}, "notes_on_the_results": {"notes": ["Relaxed EuWO₄: space group I4_1/a, 12 atoms in the primitive cell, 13.67 Å³ per atom, 8.09 g/cm³", "Neighbours: Eu has 8 O (4 at 2.49 and 4 at 2.51 Å) [EuO₈ triangular dodecahedron]. W has 4 O at 1.80 Å [WO₄ tetrahedron, angles 107 to 114°]. O has 1 W at 1.80 Å and 2 Eu at 2.49 and 2.51 Å. The shortest Eu–W distance is 3.77 Å, Eu–Eu 3.93 Å and W–W 3.93 Å.", "Formation energy: −2.692 eV per atom, from bcc Eu (space group Im-3m, antiferromagnetic in PBEsol), bcc W (space group Im-3m) and O₂ molecules.", "Magnetism: ferromagnetic, with a net moment of 7.00 μB per formula unit (μ₀M = 0.995 T). The moments within atomic spheres, whose radii are about 0.4 of each atom's shortest bond and so grow with it, are Eu 6.54, W 0.09 μB.", "This is the lowest state found from seven collinear starts. On the structure relaxed from parallel spins, rougher runs with fewer k-points give the states these energies in meV per Eu, by the share of Eu–Eu pairs that are opposed: parallel, 0; half at 3.93 Å, none at 5.33 Å and half at 6.62 Å, +2.5; half at 3.93 Å, all at 5.33 Å and half at 6.62 Å, +2.9; 1/4 at 3.93 Å, half at 5.33 Å and 3/4 at 6.62 Å, +3.1; all at 3.93 Å, none at 5.33 Å and all at 6.62 Å, +3.3. With the full k-points, and relaxed only where that promised a gain, the best other state lies 2.5 meV per Eu higher. The list leaves out further states, from +3.1 up.", "Band gap (PBEsol): 0.14 eV, indirect, from the zone-boundary point k = (0.5, 0.5, 0) to Γ. Both edges belong to the majority spin. The least direct gap within one spin is 0.15 eV, at Γ. But PBEsol puts europium's filled 4f states too high, so the real gap may be much wider. Here k is in the reciprocal axes of the conventional cell."], "on_the_method": {"caveats": ["The least direct gap within one spin is 0.15 eV, at Γ. But PBEsol puts europium's filled 4f states too high, so the real gap may be much wider."]}}, "run_times": {"this_calculation": ["The learned potential PET-OMat, first guess at the structure, which DFT may not use (12 atoms): 13 s on 4 vCPUs (AMD EPYC).", "PBEsol single point, 7 runs (12 atoms, spin-polarised): from 13 s (75 k-points, light settings) to 37 s (256 k-points) on 4 vCPUs (Intel Xeon), summing to 2.7 min.", "PBEsol single point, 7 runs (spin-polarised): from 8 s (24 atoms, 64 k-points, light settings) to 1.7 min (48 atoms, 108 k-points) on 16 vCPUs (AMD EPYC), summing to 3.0 min.", "PBEsol relaxation (12 atoms, 128 k-points, spin-polarised, 7 steps): 6 s on 16 vCPUs (AMD EPYC).", "PBEsol single point with band energies, 2 runs (12 atoms, 432 k-points, spin-polarised): 10 s (bands at 126 k-points) and 11 s (bands at 9 k-points) on 16 vCPUs.", "Together these used 66 vCPU-minutes."]}}